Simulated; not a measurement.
{"series": "Ni adatoms on faces of Co", "what_changes": "the face", "about": "These values are gathered from the members' own records, and the series may have further members that aren't given here. A pair of members is compared in the methods that have both. The methods disagree on it if two put it in opposite orders, each by more than any stated margin, and it's otherwise too close to tell if one is within that margin. Signs are counted likewise. A percentage is null where the mean size is within the margin. Agreement between methods doesn't show that they're right.", "quantities": [{"quantity": "barrier for hopping, in the easiest direction, in eV", "methods_and_checks": ["Plane-wave PAW in the DFT code. Sites and paths were searched on a learned potential that was corrected to each member's first method, and were converged in every semilocal one, while any hybrid's values are single points. A barrier for hopping is the highest saddle on the lowest route that was found from the adatom's lowest site to a copy of it, less that site's energy. On flat faces, mostly of metals, r²SCAN+rVV10's barriers have a median error of 26% against 87 measurements, which misses our mark of 20%."], "members": [{"member": "Co(0001)", "RPBE": 0.142, "r²SCAN+rVV10": 0.048}, {"member": "Co(10-10)", "RPBE": 0.181, "r²SCAN+rVV10": 0.03}, {"member": "fcc Co(100)", "RPBE": 0.549, "r²SCAN+rVV10": 0.561}, {"member": "fcc Co(111)", "RPBE": 0.138, "r²SCAN+rVV10": 0.067}], "agreement": {"margin": 0.02, "r²SCAN+rVV10 against RPBE": {"on_each_member's_sign": {"agree": 4, "disagree": 0}, "on_each_pair's_order": {"agree": 3, "disagree": 1, "too_close_to_tell": 2}, "mean_difference": -0.076, "mean_absolute_difference_as_percent_of_the_mean_size": 32.5, "mean_absolute_difference_in_changes_between_members_as_percent_of_their_mean_size": 40.3}}}, {"quantity": "adsorption energy, in eV", "methods_and_checks": ["Plane-wave PAW in the DFT code. Sites and paths were searched on a learned potential that was corrected to each member's first method, and were converged in every semilocal one, while any hybrid's values are single points. An adsorption energy is from the clean slab and the free atom, and is negative where the atom binds. Against 26 measured adsorption energies of metal atoms, nearly all on metals, r²SCAN+rVV10's median error is 26% (0.53 eV; always guessing the measured median gives 15%), and it binds too strongly in 21. That misses our mark of 10%."], "members": [{"member": "Co(0001)", "RPBE": -3.274, "r²SCAN+rVV10": -3.783}, {"member": "Co(10-10)", "RPBE": -3.637, "r²SCAN+rVV10": -4.079}, {"member": "fcc Co(100)", "RPBE": -3.581, "r²SCAN+rVV10": -3.783}, {"member": "fcc Co(111)", "RPBE": -3.347, "r²SCAN+rVV10": -3.923}], "agreement": {"margin": 0.02, "r²SCAN+rVV10 against RPBE": {"on_each_member's_sign": {"agree": 4, "disagree": 0}, "on_each_pair's_order": {"agree": 4, "disagree": 1, "too_close_to_tell": 1}, "mean_difference": -0.432, "mean_absolute_difference_as_percent_of_the_mean_size": 12.5, "mean_absolute_difference_in_changes_between_members_as_percent_of_their_mean_size": 89.9}}}]}